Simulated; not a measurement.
{"formula": "CaB2C2", "space_group": "I4/mcm", "property": "orbital make-up of the electronic states", "method": {"name": "r²SCAN, with Löwdin's projections of the states", "program": "our DFT code", "known_error": "In our tests on 61 crystals, our DFT code and VASP agreed within 0.05 eV on a centre and 1 point on a share nine times in ten, but another choice of orbitals often changes a share by 10 to 60% of itself, and typically moves a centre by 0.1 eV, or by 0.3 for an early metal's d and 0.7 for a metal's p."}, "notes": ["Our DFT code projects the states on free atoms' orbitals, made orthogonal by Löwdin's method, and our own script averages over energy, so counts and shares are approximate.", "A shell's centre is the mean energy of the middle 80% of its filled states, over all its element's atoms, and its marks are the means around their 10% and 90% points. Its count includes its share of the bonds, so a formally empty shell has one too.", "Energies are from the valence-band top, and states are counted down to −17 eV. A shell may have gaps between its marks, so its centre is a mean and needn't be a level. Weight in a distant band can pull a mark far out, and the centre too.", "The shares of the highest filled and the lowest empty state are means over any states that are degenerate with them. Those within 0.3 eV can differ, since a flatter band nearby can outweigh that state.", "The rest of the states lies in shells that aren't named, such as most elements' outer s, or in no orbital, as between the atoms. Most metals' empty p shells aren't projected on, so their neighbours' counts and shares take in part of that weight.", "The empty d shell of Ca is projected on for the shares, and not for the counts.", "The d shell of Ca is wide enough to take in part of the neighbours' states, so its weight in the filled states can be too high."], "values": {"filled_shells": {"B 2p": {"electrons_per_atom": 2.3, "centre_eV": null, "lower_mark_eV": null, "upper_mark_eV": -1.3}, "C 2p": {"electrons_per_atom": 3.6, "centre_eV": -3.51, "lower_mark_eV": -8.2, "upper_mark_eV": -0.7}}, "shares_within_0.3_eV_of_the_valence_band_top_percent": {"C 2p": 78, "Ca 3d": 14, "B 2p": 6, "the rest": 3}, "shares_within_0.3_eV_of_the_conduction_band_bottom_percent": {"B 2p": 59, "Ca 3d": 35, "C 2p": 5, "the rest": 1}, "shares_of_the_highest_filled_state_percent": {"C 2p": 83, "Ca 3d": 12, "B 2p": 3, "the rest": 2}, "shares_of_the_lowest_empty_state_percent": {"B 2p": 57, "Ca 3d": 40, "C 2p": 2, "the rest": 1}}, "structure": {"cell": {"a": 5.345, "c": 7.391}, "sites": [["Ca", "4a", 0, 0, 0.25], ["B", "8h", 0.1386, 0.6386, 0], ["C", "8h", 0.3404, 0.8404, 0]], "relaxed_in": "r²SCAN", "starting_structure": "a calculated one from the Materials Project"}, "ground_state": {"method": "r²SCAN", "program": "our DFT code", "energy_above_hull_meV_per_atom": 0, "magnetic_order": "none"}, "notes_on_the_results": {"notes": ["Part of B 2p lies far down, among the s bands, which pull its lower mark down to −12.4 eV, and can pull its centre too, which comes out at −5.50 eV, so neither is given as a value.", "The remaining notes are on the crystal's structure and ground state.", "At its size, the gap in r²SCAN is typically 20 to 40% too narrow, by our tests, and can be under half the real one."]}, "run_times": {"this_property": ["Our DFT code, r²SCAN single point with density of states, 2 runs (10 atoms, 8×8×8 k-mesh, 15×15×15 k-mesh for the density of states): 9 to 11 s each on 16 vCPUs (AMD EPYC).", "Of these, the runs added for the analysis of the shells used 2.4 vCPU-minutes.", "Of these, the runs added for the analysis of the band edges used 2.9 vCPU-minutes."]}}